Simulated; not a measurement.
{"formula": "NaCuCdF6", "space_group": "P-31c", "property": "Bader charges", "method": {"name": "r²SCAN, with Bader's analysis of the density", "program": "our DFT code", "known_error": "In our tests on over 100 crystals, our DFT code's and VASP's mean charges of an element differed by 0.01 e in the median, and by about 0.3 e at most, in perchlorates, where our DFT code's match a calculation with all the electrons."}, "notes": ["A Bader charge is not an oxidation state: in a salt it's usually smaller, and in an alloy it also counts how the atoms share the space.", "Our own script averages the atoms' charges, and gives any maximum of the density on a bond between two like atoms of a non-metal or metalloid to those atoms.", "The remaining notes are on the crystal's structure and ground state.", "r²SCAN can choose the wrong magnetic order, or give one to a crystal that really has none."], "caution": "The crystal's structure or ground state is in some doubt; see the notes after the results.", "values": {"mean_charges_e": {"Na": 0.92, "Cu": 1.75, "Cd": 1.52, "F": -0.7}, "mean_basin_volumes_Å3": {"Na": 8.5, "Cu": 7.0, "Cd": 15.0, "F": 14.8}}, "structure": {"cell": {"a": 5.497, "c": 9.121}, "sites": [["Na", "2b", 0, 0, 0], ["Cu", "2c", "1/3", "2/3", 0.25], ["Cd", "2d", "2/3", "1/3", 0.25], ["F", "12i", 0.0465, 0.3808, 0.1346]], "relaxed_in": "r²SCAN", "starting_structure": "a calculated one from the Alexandria database"}, "ground_state": {"method": "r²SCAN", "program": "our DFT code", "energy_above_hull_meV_per_atom": 16, "magnetic_order": "ferromagnetic", "kind_of_order_is_decided_in_this_method": false}, "notes_on_the_results": {"notes": ["The remaining notes are on the crystal's structure and ground state.", "The magnetic order is undecided, since the lowest states are too close to rank with confidence.", "Without a U, the gap in r²SCAN of a compound with moments on an open d shell can be several times too narrow."]}, "run_times": {"this_property": ["Our DFT code, r²SCAN single point with Bader charges (18 atoms, 196 k-points, spin-polarised): 30 s on 16 vCPUs (Intel Xeon)."]}}